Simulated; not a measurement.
{"property": "energy of a planar fault", "host": "Cu3Pd", "host_structure": "L1₂", "fault": "complex stacking fault on (1 1 1), with a shift of 1/6[1 1 -2]", "series": ["The complex stacking fault on (1 1 1), with a shift of 1/6[1 1 -2] in L1₂ crystals", "Planar faults in L1₂ Cu3Pd"], "definition": "The energy is the excess over the perfect crystal, for each unit of the fault's area.", "method": "r²SCAN, with plane waves and PAW, in a periodic cell of 44 atoms with no vacuum, and one fault in its 23 Å. The learned potential PET-MAD relaxed 4 shaken starts, and 4 in cells doubled in the plane. r²SCAN relaxed the ideal structure, the potential's lowest and a shake of the best, with the atoms and the cell's third vector free. No atom was added or removed. The plane waves faded out smoothly about a cutoff of 450 eV, with Gaussian smearing of 0.2 eV, and energies are taken to zero width. It was relaxed on 8×8×2 (generalised) k-points, and its energy is on 16×16×4 (generalised). The DFT code's search for lower electronic states ran on each final structure, on the coarser mesh, and included magnetic ones. PBEsol, RPBE and LDA repeated it as single points on r²SCAN's structures, at 360, 360 and 360 eV. The structures were scaled by 0.995 for PBEsol, 1.024 for RPBE and 0.984 for LDA, which brings the pure host to that functional's own volume. There is no spin–orbit coupling, and no vibration or temperature. Neighbours are listed out to 3.17 Å, or to 1.22 times the nearest one's distance if that is more.", "known_errors": "This method missed its check against measurements. On 15 faults in eight ordered metals the median error was 41% (57 mJ/m²), 13 were too high, seven of them twofold or more, and only 52 of 75 pairs were in the right order. Cells half as long again moved 14 faults' energies by 1.2 mJ/m² (0.5%) on average, and at most by 9 (2.5%). A search with about three times the starts changed none of 19 boundaries drawn at random. A metal's expansion is an estimate, corrected by the finer mesh's stress and a guessed stiffness, and can differ by 0.05 Å from its relaxed structure's.", "fault_energy_mJ_per_m2": {"r2SCAN": 116, "PBEsol": 116, "RPBE": 96.4, "LDA": 124}, "agreement": "The methods agree on the sign. They span 27.6, or 24% of their mean size.", "at_the_fault_r2SCAN": {"energy_for_each_cell_of_the_plane_meV": 169.4, "area_of_that_cell_ang2": 23.36, "on_the_coarser_mesh_mJ_per_m2": 117, "expansion_along_the_normal_ang": 0.02, "nearest_inequivalent_atoms": [{"element": "Cu", "height_ang": -5.29, "neighbours_ang": "4 Cu at 2.590, 3 Pd at 2.597, 2 Cu at 2.599, 2 Cu at 2.604, 1 Pd at 2.608", "bader_charge_e": 0.13}, {"element": "Pd", "height_ang": -5.29, "neighbours_ang": "5 Cu at 2.591, 7 Cu at 2.597", "bader_charge_e": -0.39}, {"element": "Cu", "height_ang": -3.18, "neighbours_ang": "1 Pd at 2.580, 2 Cu at 2.586, 2 Cu at 2.590, 1 Pd at 2.589, 1 Pd at 2.594, 1 Cu at 2.597, 1 Pd at 2.600, 1 Cu at 2.603, 1 Cu at 2.609, 1 Cu at 2.639", "bader_charge_e": 0.13}, {"element": "Cu", "height_ang": -3.18, "neighbours_ang": "1 Pd at 2.578, 4 Cu at 2.591, 1 Pd at 2.592, 2 Pd at 2.597, 4 Cu at 2.605", "bader_charge_e": 0.13}, {"element": "Pd", "height_ang": -3.15, "neighbours_ang": "4 Cu at 2.595, 4 Cu at 2.599, 3 Cu at 2.608, 1 Cu at 2.620", "bader_charge_e": -0.38}, {"element": "Pd", "height_ang": -1.08, "neighbours_ang": "5 Cu at 2.579, 2 Cu at 2.598, 4 Cu at 2.613, 1 Pd at 2.720", "bader_charge_e": -0.36}, {"element": "Cu", "height_ang": -1.04, "neighbours_ang": "1 Cu at 2.558, 1 Cu at 2.566, 1 Cu at 2.572, 1 Pd at 2.579, 1 Cu at 2.597, 1 Pd at 2.599, 1 Cu at 2.607, 2 Pd at 2.613, 2 Cu at 2.622, 1 Cu at 2.628", "bader_charge_e": 0.12}, {"element": "Cu", "height_ang": -1.0, "neighbours_ang": "2 Cu at 2.558, 2 Cu at 2.566, 1 Cu at 2.593, 2 Pd at 2.598, 1 Pd at 2.620, 2 Cu at 2.628, 2 Cu at 2.639", "bader_charge_e": 0.11}, {"element": "Cu", "height_ang": 1.08, "neighbours_ang": "1 Cu at 2.558, 1 Cu at 2.566, 1 Cu at 2.572, 1 Pd at 2.579, 1 Cu at 2.597, 1 Pd at 2.599, 1 Cu at 2.607, 2 Pd at 2.613, 2 Cu at 2.622, 1 Cu at 2.628", "bader_charge_e": 0.12}]}, "starts_on_the_coarser_mesh_r2SCAN": [{"start": "the ideal structure", "atoms": 44, "energy_mJ_per_m2": 117, "sideways_move_from_the_ideal_ang": 0.07, "ended": "as the one given"}, {"start": "the potential's lowest", "atoms": 44, "energy_mJ_per_m2": 117, "sideways_move_from_the_ideal_ang": 0.08}, {"start": "a shake of the best", "atoms": 44, "energy_mJ_per_m2": 117, "sideways_move_from_the_ideal_ang": 0.07}], "perfect_crystal_r2SCAN": {"space_group": "Pm-3m (221)", "unstrained_cell_to_which_the_indices_refer": {"a_ang": 3.672, "b_ang": 3.672, "c_ang": 3.672, "alpha": 90.0, "beta": 90.0, "gamma": 90.0}, "bulk_modulus_at_fixed_shape_and_sites_GPa": 168, "atoms": [{"element": "Cu", "neighbours_ang": "8 Cu at 2.597, 4 Pd at 2.597", "bader_charge_e": 0.13}, {"element": "Pd", "neighbours_ang": "12 Cu at 2.597", "bader_charge_e": -0.39}]}, "structure_r2SCAN": {"space_group": "C2/m (12)", "cell_ang": [[5.194, 0.0, 0.0], [2.597, 4.498, 0.0], [-1.245, 2.28, 23.342]], "atoms_ang": ["Cu 3.863 3.729 1.050", "Cu 5.161 1.481 1.050", "Cu 6.459 3.729 1.051", "Pd 2.565 1.481 1.051", "Cu 3.859 0.729 3.169", "Cu 2.561 2.977 3.169", "Cu 1.262 0.729 3.170", "Pd 5.157 2.977 3.176", "Cu 1.263 2.225 5.294", "Cu 5.155 4.479 5.294", "Cu 3.853 2.224 5.294", "Pd 2.557 4.475 5.286", "Cu 3.853 3.731 7.400", "Cu 5.158 1.471 7.400", "Cu 6.456 3.727 7.405", "Pd 2.558 1.477 7.431", "Cu 6.481 5.226 9.538", "Cu 2.573 2.999 9.538", "Cu 3.853 5.223 9.577", "Pd 5.152 2.974 9.497", "Cu 0.007 1.517 11.663", "Cu 3.914 3.745 11.663", "Cu 2.634 1.521 11.624", "Pd 1.335 3.769 11.704", "Cu 2.634 3.013 13.801", "Cu 6.523 5.273 13.801", "Cu 5.225 3.016 13.796", "Pd 3.929 5.267 13.770", "Cu 5.224 4.519 15.907", "Cu 1.332 2.264 15.907", "Cu 2.634 4.519 15.906", "Pd 3.930 2.269 15.914", "Cu 2.628 6.015 18.032", "Cu 3.926 3.766 18.032", "Cu 5.225 6.015 18.031", "Pd 1.330 3.766 18.025", "Cu 2.624 3.015 20.151", "Cu 1.326 5.263 20.151", "Cu 0.028 3.015 20.150", "Pd 3.922 5.263 20.150", "Cu 5.218 4.512 22.271", "Cu 1.323 2.263 22.271", "Cu 2.621 4.512 22.271", "Pd 3.919 2.263 22.271"]}, "run_times": ["r²SCAN relaxation of the perfect crystal, in the DFT code (4 atoms): 22 s on 8 vCPUs (AMD EPYC).", "a search of a boundary's structures on the learned potential PET-MAD (44 atoms): 63 s on 16 vCPUs (AMD EPYC).", "r²SCAN relaxation of a fault, with single points of it and of the perfect crystal, in the DFT code (44 atoms): 1,939 s on 16 vCPUs (Intel Xeon).", "PBEsol search for the perfect crystal's volume, in the DFT code (4 atoms): 15 s on 8 vCPUs (Intel Xeon).", "PBEsol single points on r²SCAN's structures, in the DFT code (44 atoms): 1,113 s on 16 vCPUs (AMD EPYC 9755).", "RPBE search for the perfect crystal's volume, in the DFT code (4 atoms): 21 s on 8 vCPUs (Intel Xeon).", "RPBE single points on r²SCAN's structures, in the DFT code (44 atoms): 530 s on 16 vCPUs (AMD EPYC 9755).", "LDA search for the perfect crystal's volume, in the DFT code (4 atoms): 13 s on 8 vCPUs (Intel Xeon).", "LDA single points on r²SCAN's structures, in the DFT code (44 atoms): 446 s on 16 vCPUs (AMD EPYC 9755)."]}